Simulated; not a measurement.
{"formula": "AuAl", "space_group": "Pnma", "property": "core-level shift in X-ray photoemission", "of": {"line": "Al 2p", "reference": "aluminium, in space group 225"}, "method": {"name": "r²SCAN without spin–orbit coupling, with a core electron lifted to the Fermi level on one atom in a supercell of 32 atoms, and the valence electrons relaxed (ΔSCF). Our own script subtracts the reference crystal's result", "program": "VASP 6.6.1", "known_error": "In our tests on 43 lines of metals it missed the measured shifts by 0.3 eV on average, and Pd's and Pt's in intermetallics were about 0.6 too high."}, "notes": ["A positive shift is a higher binding energy than the reference's. The initial-state part is from the level's depth in the ground state, and the screening part is positive where the hole is screened less well than in the reference. Satellites, vibrations and surfaces are left out.", "The level's depth is from the crystal's own cell, and the screening part from two runs of the supercell with the same settings, with the hole and without. There the hole's atom is a species of its own, and the others may have softer PAW files.", "The reference was calculated at its measured structure."], "structure": {"cell": {"a": 6.196, "b": 3.567, "c": 6.246}, "sites": [["Au", "4c", 0.0077, 0.25, 0.1875], ["Al", "4c", 0.1767, 0.25, 0.5737]], "relaxed_in": "r²SCAN", "starting_structure": "a calculated one from the Materials Project"}, "values": {"binding_energy_from_the_fermi_level_eV": 73.28, "binding_energy_shift_eV": 0.58, "initial_state_part_eV": 0.47, "screening_part_eV": 0.11, "counted_from": "the Fermi level", "reference_counted_from": "the Fermi level"}, "ground_state": {"method": "r²SCAN", "program": "our DFT code", "energy_above_hull_meV_per_atom": 5, "magnetic_order": "none"}, "notes_on_the_results": {"notes": ["The remaining notes are on the crystal's structure and ground state.", "The crystal's relaxation began in space group P2_1/m with 8 atoms in the primitive cell, and ended within 0.03 Å of the higher symmetry of space group Pnma."]}, "run_times": {"this_property": ["VASP, r²SCAN ground state with its core levels, 2 runs: 12 s (1 atom, 23×23×23 k-mesh) and 2.1 min (8 atoms, 648 k-points) on 16 vCPUs (AMD EPYC).", "VASP, r²SCAN ΔSCF core-level binding energy from a ground state and a core-hole run, 2 runs (4×4×4 k-mesh): 77 s (27 atoms) and 3.7 min (32 atoms) on 16 vCPUs (AMD EPYC).", "Together these used 2.0 vCPU-hours.", "Its runs, timed or not, include those on its reference."]}}